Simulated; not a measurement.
{"formula": "Ti6IrAl", "space_group": "Amm2", "property": "electric field gradients and quadrupole couplings", "method": {"name": "r²SCAN", "program": "dft", "known_error": "These runs use the DFT code's usual PAW data, as the ground state did."}, "notes": ["The gradients are for atoms at rest. Vzz is the tensor's principal value of largest size. A coupling is the size of eQVzz/h, for the isotope's tabulated quadrupole moment Q (Stone, IAEA, INDC(NDS)-0833, 2021). A site's number counts its element's sites in the structure's order.", "Spin–orbit coupling is left out, which can move the gradients at and beside Ir. In our tests it moved some heavy elements' by next to nothing, and Bi's in Bi₂Se₃ by over half.", "The gradients are those of the magnetic state, whose order, uneven filling of the orbitals or slight distortion can give a site a gradient or an asymmetry that the structure's symmetry forbids. Where it makes a site's atoms differ, the largest is given. An NQR line leaves out the hyperfine field of that order, which would split it."], "caution": "Some of these results are doubtful; see the notes after them.", "structure": {"cell": {"a": 4.477, "b": 6.447, "c": 9.015}, "sites": [["Ti", "2a", 0, 0, 0], ["Ti", "2b", 0.5, 0, 0.2342], ["Ti", "4d", 0, 0.2497, 0.243], ["Ti", "4e", 0.5, 0.2363, 0.4948], ["Ir", "2a", 0, 0, 0.4961], ["Al", "2b", 0.5, 0, 0.7544]], "relaxed_in": "r²SCAN", "starting_structure": "a calculated one from the Alexandria database"}, "values": {"sites": {"Ti1": {"Vzz_1e21_V_per_m2": 2.79, "asymmetry": 0.55, "isotope": "49Ti", "quadrupole_coupling_size_MHz": 16.7, "highest_NQR_line_MHz": 3.46}, "Ti2": {"Vzz_1e21_V_per_m2": 1.28, "asymmetry": 0.59, "isotope": "49Ti", "quadrupole_coupling_size_MHz": 7.63, "highest_NQR_line_MHz": 1.58}, "Ti3": {"Vzz_1e21_V_per_m2": -1.94, "asymmetry": 0.72, "isotope": "49Ti", "quadrupole_coupling_size_MHz": 11.6, "highest_NQR_line_MHz": 2.34}, "Ti4": {"Vzz_1e21_V_per_m2": 2.1, "asymmetry": 0.9, "isotope": "49Ti", "quadrupole_coupling_size_MHz": 12.5, "highest_NQR_line_MHz": 2.45}, "Ir": {"Vzz_1e21_V_per_m2": -8.73, "asymmetry": 0.1, "Vzz_axis": "along b", "isotope": "191Ir", "quadrupole_coupling_size_MHz": 172, "highest_NQR_line_MHz": 86.2}, "Al": {"Vzz_1e21_V_per_m2": -0.85, "asymmetry": 0.62, "isotope": "27Al", "quadrupole_coupling_size_MHz": 3.0, "highest_NQR_line_MHz": 0.844}}}, "ground_state": {"method": "r²SCAN", "program": "dft", "energy_above_hull_meV_per_atom": 61, "magnetic_order": "antiferromagnetic"}, "notes_on_the_results": {"notes": ["By Löwdin's projections in the DFT code, Ir's d orbitals hold 7.94 electrons, and dxy + dx²−y² − (dxz + dyz)/2 − dz² is −0.03, with z along the axis of Vzz. These counts move charge from anions to cations, so they compare only between sites with like neighbours, and to about 0.03 electron. A positive imbalance makes Vzz more positive, but uneven p orbitals, which aren't counted, often outweigh it.", "The gradient at Ir is less sure than the known error says.", "At Ti1, Ti2, Ti3, Ti4 and Al, a coarser mesh of k-points may change the gradient by up to a quarter, or by 0.04 × 10²¹ V/m² where it is small.", "Where the asymmetry is near 1, Vzz's sign and axis say little.", "The remaining notes are on the crystal's structure and ground state.", "Only some starts reach its moments, and DFT often gives such a metal moments that the real one lacks, so this one's may not be real."]}, "run_times": {"this_property": ["r²SCAN single point with electric field gradients (16 atoms, 700 k-points, spin-polarised): 2.1 min on 16 vCPUs (Intel Xeon).", "r²SCAN single point with electric field gradients on a coarser k-mesh as a check (16 atoms, 320 k-points, spin-polarised): 1.9 min on 4 vCPUs (Intel Xeon).", "r²SCAN single point (16 atoms, 320 k-points, spin-polarised): 44 s on 16 vCPUs (AMD EPYC).", "Together these used 52 vCPU-minutes."]}}